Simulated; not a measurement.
{"formula": "ZrNiSn", "space_group": "F-43m", "property": "relaxed structure and ground state", "method": {"name": "revPBE+D3", "program": "dft", "in_general": "The crystal is relaxed with density functional theory in a plane-wave PAW code, using revPBE+D3, with spin. That is revPBE, a GGA functional, with the D3(BJ) correction for dispersion forces. DFT starts from a learned potential's guess (PET-MAD or PET-OMat) where that lies near the starting structure, and from the starting structure too where the guess goes far. A few collinear magnetic orders are tried wherever a moment survives, and the relaxation keeps the starting symmetry unless such an order lowers it. All this is at 0 K, for perfectly ordered crystals, without zero-point energy, spin–orbit coupling or a Hubbard U."}, "structure": {"cell": {"a": 6.059}, "sites": [["Zr", "4a", 0, 0, 0], ["Ni", "4c", 0.25, 0.25, 0.25], ["Sn", "4b", 0.5, 0.5, 0.5]], "relaxed_in": "revPBE+D3", "starting_structure": "a calculated one from the Materials Project", "before_relaxation": {"space_group": "F-43m", "cell": {"a": 6.115}, "sites": [["Zr", "4a", 0, 0, 0], ["Ni", "4c", 0.25, 0.25, 0.25], ["Sn", "4b", 0.5, 0.5, 0.5]]}}, "values": {"volume_Å3_per_atom": 18.54, "density_g_per_cm3": 8.02, "formation_energy_eV_per_atom": -0.71, "band_gap_eV": 0.54, "least_direct_gap_eV": 0.91, "magnetic_order": "none"}, "notes_on_the_results": {"notes": ["Relaxed ZrNiSn: space group F-43m, 3 atoms in the primitive cell, 18.54 Å³ per atom, 8.02 g/cm³", "Neighbours: Zr has 4 Ni at 2.62 Å and 6 Sn at 3.03 Å. Ni has 4 Zr at 2.62 Å and 4 Sn at 2.62 Å. Sn has 4 Ni at 2.62 Å and 6 Zr at 3.03 Å.", "Formation energy: −0.710 eV per atom, from hcp Zr (space group P6_3/mmc), ferromagnetic fcc Ni (space group Fm-3m) and white Sn (space group I4_1/amd; revPBE+D3 puts this form 96 meV per atom lower than grey Sn).", "Magnetism: no moments survive from a start with parallel spins.", "Band gap (revPBE+D3): 0.54 eV, indirect, from Γ to X. The least direct gap is 0.91 eV, at X."]}, "run_times": {"this_calculation": ["revPBE+D3 single point, 3 runs (3 atoms): from 3 s (864 k-points) to 5 s (6×6×6 k-mesh, spin-polarised) on 4 vCPUs, summing to 11 s.", "revPBE+D3 relaxation (3 atoms, 7×7×7 k-mesh, 5 steps): 8 s on 4 vCPUs (Intel Xeon).", "revPBE+D3 single point with band energies, 2 runs (3 atoms, 432 k-points): 3 s (bands at 6 k-points) and 5 s (bands at 84 k-points) on 4 vCPUs (AMD EPYC).", "s-dftd3, D3 dispersion energies at several volumes (3 atoms): 1 s on 4 vCPUs (Intel Xeon).", "Together these used 1.9 vCPU-minutes."]}}